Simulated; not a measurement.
{"formula": "V2Cr4Al3C3", "space_group": "C2/c", "property": "altermagnetism and spin splitting", "method": {"name": "r²SCAN", "program": "dft", "known_error": "Its classing of a given order agreed with a second analysis for all 137 antiferromagnets in our tests, so it is as sure as the calculated order and structure."}, "notes": ["The remaining notes are on the crystal's structure and ground state.", "r²SCAN puts the magnetic metals Cr, Fe and Co too low in energy beside many of their compounds, so one that has been made can seem unstable, most of all where that element is among its competing phases.", "r²SCAN can give a metal moments that are too large, or that the real one lacks, and can choose the wrong order."], "structure": {"cell": {"a": 8.604, "b": 4.966, "c": 13.208, "beta": 102.61}, "sites": [["V", "8f", 0.0547, 0.0841, 0.9134], ["Cr", "8f", 0.1114, 0.4174, 0.0845], ["Cr", "8f", 0.2215, 0.4162, 0.4156], ["Al", "4e", 0, 0.5706, 0.25], ["Al", "8f", 0.1726, 0.0891, 0.2499], ["C", "4c", 0.25, 0.25, 0], ["C", "8f", 0.0837, 0.2511, 0.4999]], "relaxed_in": "r²SCAN", "starting_structure": "a calculated one from the Open Quantum Materials Database"}, "values": {"is_altermagnet": false, "largest_spin_moment_within_a_sphere_μB": 1.28, "best_other_order_less_best_altermagnet_meV_per_magnetic_atom": -41}, "ground_state": {"method": "r²SCAN", "program": "dft", "energy_above_hull_meV_per_atom": 51, "magnetic_order": "antiferromagnetic"}, "notes_on_the_results": {"notes": ["In the calculated order, spins are opposed in all of the Cr2–Cr2 pairs at 2.73 Å and in all of the Cr1–Cr1 pairs at 2.73 Å. An element's sites are numbered as they come in the structure. The real crystal's pattern can be another.", "It isn't an altermagnet, since an inversion takes one spin's atoms to the other's, which makes the two spins' bands the same at every k-point. Of the orders that were searched, the best altermagnet lies 41 meV per Cr higher. That compares the best order of each sort on the structure and k-points of the search's rougher runs, and so leaves out what each gains by relaxing."]}}